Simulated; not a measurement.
{"formula": "Cs2AuBr4", "space_group": "P4/mmm", "property": "relaxed structure and formation energy", "method": {"name": "r²SCAN+rVV10", "program": "dft"}, "notes": ["A learned potential took the relaxation's first steps, and DFT finished it. No distortion of lower symmetry was looked for, except any that an order of spins or orbitals brings, so the crystal may be unstable against one.", "The values with spin–orbit coupling rest on a further run, with no atom moved and the spins started along c. All the others leave it out.", "The hull is built from a list of measured and predicted phases of these elements, in the same method. Most of those were relaxed by a learned potential and then loosely by DFT, which in a few left the potential's cell as it was.", "In our tests the cohesive energies of 22 transition metals missed by 0.4 eV per atom on average, and a compound carries its elements' errors in proportion.", "The formation energy is relative to bcc Cs, fcc Au and solid Br₂.", "Its gap is called direct or indirect in the zone of the magnetic cell, which is twice as large as the crystal's primitive cell and folds its bands.", "Without a U, the gap in r²SCAN+rVV10 of a compound with moments on an open d shell can be several times too narrow.", "r²SCAN+rVV10 can choose the wrong magnetic order, or give one to a crystal that really has none."], "caution": "Some of these results are doubtful; see the notes after them.", "structure": {"cell": {"a": 7.795, "c": 4.754}, "sites": [["Cs", "2e", 0, 0.5, 0.5], ["Au", "1a", 0, 0, 0], ["Br", "4j", 0.234, 0.234, 0]], "relaxed_in": "r²SCAN+rVV10", "before_relaxation": {"source": "a calculated one from the Alexandria database", "space_group": "P4/mmm", "cell": {"a": 7.989, "c": 4.951}, "sites": [["Cs", "2e", 0, 0.5, 0.5], ["Au", "1a", 0, 0, 0], ["Br", "4j", 0.2309, 0.2309, 0]]}}, "values": {"formation_energy_eV_per_atom": -1.246, "energy_above_hull_meV_per_atom": 76, "cohesive_energy_eV_per_atom": 2.86, "band_gap_eV": 0.62, "gap_is_direct": false, "least_direct_gap_eV": 0.67, "density_g_per_cm3": 4.5, "volume_Å3_per_atom": 41.26, "magnetic_order": "antiferromagnetic", "kind_of_order_is_decided_in_this_method": true, "net_moment_μB_per_formula_unit": 0.0, "formation_energy_with_spin_orbit_eV_per_atom": -1.24, "band_gap_with_spin_orbit_eV": 0.61, "dimensions_of_bonding": 3, "is_polar": false, "nearest_neighbours_Å": {"Au–Br": 2.58, "Cs–Br": 3.64}, "neighbours": {"Cs": "8 Br at 3.64 Å [distorted CsBr₈ cube]", "Au": "4 Br at 2.58 Å [AuBr₄ square]", "Br": "1 Au at 2.58 Å and 4 Cs at 3.64 Å"}, "lowest_mixture_of_other_formulas": [{"formula": "CsAuBr3", "space_group": "I4/mmm", "share_of_atoms": 0.714, "formation_energy_eV_per_atom": -1.028, "structure_is_from": "the Materials Project"}, {"formula": "CsBr", "space_group": "Pm-3m", "share_of_atoms": 0.286, "formation_energy_eV_per_atom": -2.06, "structure_is_from": "the Materials Project"}], "energy_above_that_mixture_meV_per_atom": 76}, "notes_on_the_results": {"notes": ["Learned potentials relaxed some other structures of this formula and put them higher, and DFT didn't calculate them, so one may still be lower. The nearest is in space group Pnma, and is estimated to lie about 40 meV per atom higher.", "The relaxed crystal is itself among the listed phases, one from Alexandria."], "on_the_method": {"known_error": "On compounds with a large volume per atom in our tests, it missed measured formation enthalpies by 0.06 eV per atom and volumes by 1.7% on average. Its competing phases and elements may have used any of our builds. Put on one zero, their energies agreed within 0.13 meV per atom in nine of ten, but about one magnetic run in fifty ended in another state."}}, "run_times": {"relaxation_and_ground_state": ["The learned potential PET-MAD, first guess at the structure, which DFT may not use (7 atoms): 12 s on 4 vCPUs (AMD EPYC).", "r²SCAN+rVV10 single point, 9 runs: from 8 s (7 atoms, 72 k-points, light settings) to 29 s (14 atoms, 32 k-points, spin-polarised, light settings) on 4 vCPUs (Intel Xeon), summing to 2.7 min.", "r²SCAN+rVV10 relaxation, 4 runs (spin-polarised): from 13 s (7 atoms, 128 k-points, 2 steps) to 22 s (14 atoms, 4×4×4 k-mesh, 5 steps) on 16 vCPUs (Intel Xeon), summing to 64 s.", "r²SCAN+rVV10 single point with band energies, 3 runs (14 atoms, spin-polarised): from 14 s (3×3×3 k-mesh, bands at 10 k-points) to 32 s (4×4×4 k-mesh, bands at 36 k-points) on 16 vCPUs (Intel Xeon), summing to 68 s.", "r²SCAN+rVV10+SOC single point with band energies (14 atoms, 3×3×3 k-mesh, bands at 10 k-points): 32 s on 16 vCPUs (Intel Xeon).", "Together these used 55 vCPU-minutes."]}}